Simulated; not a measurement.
{"formula": "AgCoPdO4", "space_group": "Imma", "property": "phonon spectrum", "method": {"name": "harmonic phonons by finite displacements in r²SCAN+U", "program": "The DFT code for the forces and phonopy 4.13 for the interpolation, with our own scripts for the force constants and sums", "known_error": "In our tests of r²SCAN on insulators without moments, the highest optical frequency at Γ, without any longitudinal shift, was typically 1.3% from the measured one (91 crystals) and the entropy at 298 K 1.2% (62), with nine in ten within about 6 and 4%, but one soft polar mode was 30% too low."}, "notes": ["The force constants are from frozen waves at 5 distinct wavevectors, on a superlattice that is at least 11 Å across.", "The LO–TO splitting is from Born charges and ε∞ found by perturbation theory with r²SCAN+U.", "The optical frequencies at Γ are without the shift of the longitudinal modes.", "The sums over the modes are given whether or not the crystal survives to each temperature, and leave out anharmonicity and thermal expansion.", "An instability between the calculated wavevectors could be missed, as could a weak one to a uniform strain.", "The Debye temperature is that of a Debye spectrum with the same mean frequency, and can lie far from the usual one, which rests on the sound waves.", "The dispersion's lines are in the reciprocal axes of the conventional cell, and run from Γ up to the wave that doubles the primitive cell. A point with * is interpolated, which is least sure for the lowest branches, and can make a real mode imaginary. At ζ = 0 the longitudinal modes have their shift for that direction.", "Wavevectors q are in the reciprocal axes of the conventional cell.", "The remaining notes are on the crystal's structure and ground state.", "r²SCAN+U puts Cu's and Ag's filled d levels too high, so such a compound's gap is typically 0.8 to 1.5 eV too narrow, and can close."], "values": {"has_imaginary_modes": false, "highest_frequency_cm-1": 650, "optical_frequencies_at_gamma_cm-1": [90, 104, 117, 120, 124, 143, 178, 184, 201, 288, 320, 328, 336, 340, 424, 425, 438, 446, 454, 463, 469, 474, 474, 479, 479, 479, 491, 506, 517, 534, 540, 557, 559, 566, 601, 614, 640, 645, 648], "highest_longitudinal_frequency_at_gamma_cm-1": 649, "frequencies_at_zone_boundary_cm-1": {"q = (0, 1/2, 1/2)": [54, 67, 88, 90, 117, 124, 126, 145, 177, 182, 186, 200, 237, 265, 294, 328, 333, 405, 446, 452, 460, 463, 468, 480, 486, 492, 503, 504, 514, 515, 517, 520, 525, 550, 564, 564, 566, 581, 589, 634, 643, 650], "q = (1/2, 0, 1/2)": [60, 63, 89, 96, 102, 102, 129, 147, 162, 187, 224, 234, 251, 276, 286, 291, 321, 376, 439, 451, 452, 470, 475, 477, 479, 487, 495, 496, 496, 510, 517, 519, 525, 556, 569, 582, 582, 584, 614, 616, 630, 645], "q = (0, 0, 1)": [74, 79, 84, 86, 100, 111, 149, 152, 179, 196, 213, 221, 238, 255, 279, 284, 306, 390, 449, 452, 452, 470, 479, 485, 491, 492, 493, 496, 499, 514, 521, 537, 546, 552, 560, 574, 574, 580, 592, 619, 623, 644], "q = (1/2, 1/2, 0)": [77, 77, 84, 84, 117, 117, 146, 146, 195, 195, 205, 205, 262, 262, 268, 268, 353, 353, 451, 451, 461, 461, 479, 479, 490, 490, 504, 504, 506, 506, 528, 528, 547, 547, 569, 569, 576, 576, 598, 598, 641, 641]}, "dispersion_cm-1": {"(ζ, 0, 0)": {"ζ = 0": [0, 0, 0, 90, 104, 119, 120, 124, 143, 178, 184, 201, 288, 320, 328, 336, 342, 424, 425, 438, 446, 454, 463, 469, 474, 474, 479, 479, 482, 491, 506, 517, 534, 557, 559, 566, 582, 602, 614, 640, 645, 648], "ζ = 1/2*": [62, 70, 88, 95, 97, 103, 148, 148, 155, 180, 193, 250, 254, 285, 286, 300, 322, 351, 442, 452, 453, 468, 476, 478, 484, 487, 489, 500, 504, 504, 509, 522, 526, 552, 572, 578, 587, 593, 605, 610, 633, 641], "ζ = 1": [74, 79, 84, 86, 100, 111, 149, 152, 179, 196, 213, 221, 238, 255, 279, 284, 306, 390, 449, 452, 452, 470, 479, 485, 491, 492, 493, 496, 499, 514, 521, 537, 546, 552, 560, 574, 574, 580, 592, 619, 623, 644]}, "(0, ζ, 0)": {"ζ = 0": [0, 0, 0, 90, 104, 117, 120, 124, 144, 179, 184, 201, 288, 328, 330, 336, 340, 424, 425, 438, 446, 454, 463, 469, 474, 474, 479, 479, 479, 501, 506, 534, 540, 557, 559, 566, 576, 601, 614, 640, 648, 649], "ζ = 1/2*": [61, 66, 82, 94, 119, 123, 124, 158, 170, 180, 189, 199, 205, 303, 307, 315, 318, 398, 446, 448, 453, 474, 474, 480, 483, 490, 497, 498, 504, 521, 526, 529, 531, 557, 557, 560, 563, 575, 596, 636, 643, 644], "ζ = 1": [74, 79, 84, 86, 100, 111, 149, 152, 179, 196, 213, 221, 238, 255, 279, 284, 306, 390, 449, 452, 452, 470, 479, 485, 491, 492, 493, 496, 499, 514, 521, 537, 546, 552, 560, 574, 574, 580, 592, 619, 623, 644]}, "(0, 0, ζ)": {"ζ = 0": [0, 0, 0, 90, 104, 117, 120, 125, 143, 178, 184, 201, 289, 320, 328, 339, 340, 424, 426, 438, 446, 454, 463, 469, 474, 474, 479, 479, 485, 491, 506, 517, 540, 557, 559, 566, 580, 601, 614, 640, 645, 648], "ζ = 1/2*": [48, 51, 91, 96, 104, 109, 131, 136, 150, 191, 191, 196, 278, 295, 307, 309, 319, 402, 441, 446, 454, 468, 475, 476, 482, 483, 486, 488, 497, 504, 505, 527, 527, 562, 563, 569, 580, 592, 604, 631, 635, 647], "ζ = 1": [74, 79, 84, 86, 100, 111, 149, 152, 179, 196, 213, 221, 238, 255, 279, 284, 306, 390, 449, 452, 452, 470, 479, 485, 491, 492, 493, 496, 499, 514, 521, 537, 546, 552, 560, 574, 574, 580, 592, 619, 623, 644]}}, "density_of_states": {"bin_width_cm-1": 40, "percent_of_modes": [0, 4, 9, 5, 7, 3, 4, 5, 3, 2, 1, 13, 17, 8, 10, 5, 3]}, "mean_frequency_cm-1": 383, "mean_frequency_by_element_cm-1": {"Ag": 111, "Co": 338, "Pd": 254, "O": 494}, "debye_temperature_of_the_mean_frequency_K": 734, "widest_gap_cm-1": 0, "zero_point_energy_meV_per_atom": 71.2, "vibrational_free_energy_meV_per_atom": {"50 K": 71, "100 K": 69, "200 K": 61, "298 K": 46, "600 K": -35, "1000 K": -198}, "vibrational_entropy_J_per_K_mol_atoms": {"50 K": 1.4, "100 K": 4.6, "200 K": 11.5, "298 K": 18.0, "600 K": 32.7, "1000 K": 44.8}, "isochoric_heat_capacity_J_per_K_mol_atoms": {"50 K": 2.9, "100 K": 6.7, "200 K": 13.9, "298 K": 18.4, "600 K": 22.9, "1000 K": 24.2}, "isochoric_specific_heat_at_298_K_J_per_g_K": 0.381, "mean_on_site_force_constant_N_per_m": {"Ag": 102, "Co": 461, "Pd": 521, "O": 243}, "rms_displacement_along_one_axis_at_298_K_Å": {"Ag": 0.092, "Co": 0.06, "Pd": 0.06, "O": 0.074}, "rms_displacement_along_one_axis_at_0_K_Å": {"Ag": 0.04, "Co": 0.033, "Pd": 0.03, "O": 0.05}, "rms_displacement_by_axis_at_298_K_Å": {"Ag": {"a": 0.102, "b": 0.082, "c": 0.092}, "Co": {"a": 0.059, "b": 0.06, "c": 0.06}, "Pd": {"a": 0.062, "b": 0.057, "c": 0.059}, "O": {"a": 0.074, "b": 0.073, "c": 0.074}}}, "structure": {"cell": {"a": 5.812, "b": 6.328, "c": 8.557}, "sites": [["Ag", "4e", 0, 0.25, 0.6513], ["Co", "4c", 0.25, 0.25, 0.25], ["Pd", "4a", 0, 0, 0], ["O", "8h", 0, 0.0536, 0.2347], ["O", "8i", 0.2202, 0.25, 0.0252]], "relaxed_in": "r²SCAN+U (U = 2.3 eV on Co)", "starting_structure": "a calculated one from the Alexandria database"}, "ground_state": {"method": "r²SCAN+U", "program": "dft", "energy_above_hull_meV_per_atom": 37, "magnetic_order": "none"}, "notes_on_the_results": {"notes": ["The zone's boundary is listed only where a wave doubles the cell. The softest mode there has 56% of its kinetic energy on Ag, 16% on Pd, 14% on Co and 14% on O, and moves the atoms mostly along a. Ag moves furthest.", "The spectrum has no gap wider than 6 cm⁻¹."]}, "run_times": {"this_property": ["r²SCAN+U single point (14 atoms, 384 k-points): 32 s on 4 vCPUs (Intel Xeon).", "r²SCAN+U single point, 64 runs: from 26 s (14 atoms, 384 k-points) to 2.7 min (28 atoms, 192 k-points) on 16 vCPUs, summing to 76 min.", "r²SCAN+U DFPT permittivity and Born charges with their ground state (14 atoms, 144 k-points, further k-points of its own for the field's response): 67 s on 16 vCPUs (Intel Xeon).", "phonopy, phonon spectrum and thermal properties from given force constants (14 atoms): 5 s on 4 vCPUs (AMD EPYC).", "phonopy, phonon density of states from given force constants (14 atoms): 3 s on 4 vCPUs (AMD EPYC).", "phonopy, phonon dispersion from given force constants (14 atoms): 2 s on 4 vCPUs (AMD EPYC).", "Together these used 20 vCPU-hours."]}}